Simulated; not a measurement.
{"formula": "Y6MnSn2S14", "space_group": "P3", "property": "lattice thermal conductivity", "of": {"temperature_K": 600}, "method": {"name": "the phonons' Boltzmann equation with three-phonon, four-phonon and isotope scattering but none by spins, and wave-like tunnelling between branches, on forces from r²SCAN", "program": "The DFT code, phono3py 4.13 and FourPhonon 1.3, with our own scripts for the force constants", "known_error": "In our test of r²SCAN near 300 K on 7 crystals with such strongly damped phonons, it was typically a factor of 1.4 from the measured value, and mostly too low. None of those was a metal or a magnet, or held hydrogen."}, "notes": ["The crystal is taken as perfectly ordered, and any mixing of its elements on one kind of site, as in a solid solution, would usually lower the conductivity, and greatly if their masses differ widely.", "The conductivity is a mean over directions, for the perfect lattice as it is at 0 K, whether or not that survives to this temperature.", "The force constants were fitted to the forces in 48 randomly displaced supercells, with Born charges found by perturbation theory with PBEsol+U, on the crystal as relaxed in that, with a U of 3.9 eV on Mn.", "The forces are those of the antiferromagnetic state that was calculated, at 0 K. Heat that the spins carry is left out, and so is their scattering of phonons. That scattering would lower the lattice's part, above all where the spins are disordered. In our test at 300 K, MnF₂, MnO and MnTe, and NiO and Fe₂O₃ with a U, came out at 0.7 to 1.4 times their measured conductivities, but Cr₂O₃ at 3.4 times.", "The strongest bonds set the cubic forces' share, which says little of a loosely held atom.", "The carriers' medians are weighted by the heat that each mode carries, and that of the free path needn't be the product of the other two. These medians follow whichever modes still carry the heat, so more scattering can raise them.", "Branches are counted from the lowest at each wavevector.", "The phonons' mesh has 225 wavevectors, and a listed mode's share of the heat is that of all its equivalent wavevectors together. The modes nearest Γ also stand for the longer waves that the mesh misses, so their shares, and those of the lowest frequencies, depend on the mesh.", "Tunnelling between branches is in the conductivity, and is left out of the shares of the heat and of the medians.", "An element's sites are numbered in the order in which the structure lists them.", "The heat capacity and the diffusivity too are the vibrations' alone.", "Wavevectors q are in the reciprocal axes of the conventional cell.", "The values leave out spin–orbit coupling.", "The remaining notes are on the crystal's structure and ground state.", "r²SCAN can choose the wrong magnetic order, or give one to a crystal that really has none."], "caution": "Some of these results are doubtful; see the notes after them.", "values": {"conductivity_W_per_m_K": 0.74, "conductivity_by_axis_W_per_m_K": {"a": 0.72, "b": 0.72, "c": 0.78}, "isotopically_pure_conductivity_W_per_m_K": 0.74, "conductivity_in_100_nm_grains_W_per_m_K": 0.68, "conductivity_by_axis_within_one_100_nm_grain_W_per_m_K": {"a": 0.67, "b": 0.67, "c": 0.71}, "frequency_below_which_heat_is_carried_in_100_nm_grains_cm-1": {"50%": 38, "90%": 123}, "percent_of_heat_by_the_lowest_three_branches_in_100_nm_grains": 72, "lattice_thermal_diffusivity_mm2_per_s": 0.4, "isochoric_heat_capacity_MJ_per_m3_K": 1.83, "heat_carriers": {"median_free_path_nm": 9.8, "median_speed_km_per_s": 2.4, "median_lifetime_ps": 4.2, "percent_of_heat_capacity_that_carries_half_the_heat": 0.42}, "frequency_below_which_heat_is_carried_cm-1": {"50%": 38, "90%": 110}, "percent_of_heat_by_frequency_cm-1": {"0 to 20": 7, "20 to 40": 54, "40 to 60": 18, "60 to 80": 6, "80 to 100": 3, "100 to 120": 3, "120 to 140": 2, "140 to 160": 2, "over 160": 5}, "percent_of_heat_by_branch": {"1": 29, "2": 30, "3": 17, "4": 5, "5": 2, "6": 1, "7 to 69": 17}, "modes_that_carry_the_most_heat": [{"branch": 2, "at": "q = (1/5, 0, 0)", "equivalent_wavevectors": 6, "frequency_cm-1": 23, "speed_km_per_s": 2.8, "lifetime_ps": 8.8, "percent_of_heat": 7.1}, {"branch": 3, "at": "q = (1/5, 0, 0)", "equivalent_wavevectors": 6, "frequency_cm-1": 38, "speed_km_per_s": 4.0, "lifetime_ps": 4.3, "percent_of_heat": 7.1}, {"branch": 1, "at": "q = (1/5, 0, 0)", "equivalent_wavevectors": 6, "frequency_cm-1": 22, "speed_km_per_s": 2.6, "lifetime_ps": 9.8, "percent_of_heat": 6.7}, {"branch": 3, "at": "q = (0, 0, 1/9)", "equivalent_wavevectors": 2, "frequency_cm-1": 27, "speed_km_per_s": 4.5, "lifetime_ps": 9.2, "percent_of_heat": 4.8}, {"branch": 1, "at": "q = (0, 1/5, 1/9)", "equivalent_wavevectors": 6, "frequency_cm-1": 24, "speed_km_per_s": 2.4, "lifetime_ps": 8.4, "percent_of_heat": 4.0}, {"branch": 2, "at": "q = (0, 1/5, 1/9)", "equivalent_wavevectors": 6, "frequency_cm-1": 28, "speed_km_per_s": 2.6, "lifetime_ps": 6.2, "percent_of_heat": 3.5}, {"branch": 2, "at": "q = (0, 0, 1/9)", "equivalent_wavevectors": 2, "frequency_cm-1": 17, "speed_km_per_s": 2.8, "lifetime_ps": 17, "percent_of_heat": 3.3}, {"branch": 1, "at": "q = (1/5, 0, 1/9)", "equivalent_wavevectors": 6, "frequency_cm-1": 23, "speed_km_per_s": 2.2, "lifetime_ps": 8.2, "percent_of_heat": 3.3}], "heat_capacity_weighted_anharmonic_linewidth_percent_of_frequency": 5.4, "cubic_forces_at_classical_thermal_displacements_percent_of_harmonic": 25, "four_phonon_percent_of_heat_carrying_phonons_scattering": 15, "tunnelling_percent_of_conductivity": 43}, "structure": {"cell": {"a": 9.696, "c": 6.235}, "sites": [["Y", "3d", 0.1541, 0.3581, 0], ["Y", "3d", 0.3632, 0.2098, 0.5124], ["Mn", "1a", 0, 0, 0.328], ["Sn", "1b", "1/3", "2/3", 0.4386], ["Sn", "1c", "2/3", "1/3", 0.9504], ["S", "1b", "1/3", "2/3", 0.8204], ["S", "1c", "2/3", "1/3", 0.3305], ["S", "3d", 0.1105, 0.2503, 0.5842], ["S", "3d", 0.0819, 0.5596, 0.2591], ["S", "3d", 0.2498, 0.1375, 0.1055], ["S", "3d", 0.5199, 0.0817, 0.7702]], "relaxed_in": "r²SCAN", "starting_structure": "a guess, made by putting other elements into a known structure and scaling its cell"}, "ground_state": {"method": "r²SCAN", "program": "dft", "energy_above_hull_meV_per_atom": 29, "magnetic_order": "antiferromagnetic"}, "notes_on_the_results": {"notes": ["The conductivity would be 12% higher without four-phonon scattering, and unchanged in the relaxation-time approximation.", "Our own correction for the longest sound waves, which phono3py's mesh samples poorly, gives 11% of the conductivity.", "The grains' walls are taken to scatter every phonon. The conductivity in grains includes 0.32 W/(m K) of tunnelling, which was calculated again with the walls' scattering added to the modes' widths. The values by axis within one grain include tunnelling.", "Tunnelling isn't calculated again for the mean values without four-phonon scattering and with one isotope of each element, but is held at 0.32 W/(m K).", "By the fitted force constants, the lowest optical mode at Γ is 46 cm⁻¹, moving the atoms mostly perpendicular to c, with 79% of its kinetic energy on Y (45% on Y2 and 34% on Y1) and 21% on S; and the lowest mode of the waves that double the cell, at M, is 41 cm⁻¹, moving the atoms mostly perpendicular to c, with 45% of its kinetic energy on Y (26% on Y2 and 19% on Y1), 29% on Sn (15% on Sn1 and 14% on Sn2) and 26% on S. A mode can be low because its atoms are heavy, so these shares needn't show which atom is held most loosely.", "At 600 K its phonons are strongly damped. Heat then also shifts their frequencies, which is left out, and can change the value by a third or more.", "A separate calculation of its harmonic spectrum, by frozen waves, found no imaginary mode at its own wavevectors.", "The remaining notes are on the crystal's structure and ground state.", "The crystal's relaxation moved far from the starting structure.", "Without a U, the gap in r²SCAN of a compound with moments on an open d shell can be several times too narrow."]}, "run_times": {"this_property": ["Drawing of randomly displaced supercells: 5 s on 4 vCPUs (Intel Xeon).", "r²SCAN single point, 52 runs (spin-polarised): from 27 s (138 atoms, 1 k-point) to 3.2 min (230 atoms, 4 k-points) on 16 vCPUs, summing to 65 min.", "PBEsol+U single point, 2 runs (46 atoms, spin-polarised): 10 s (12 k-points) and 31 s (48 k-points) on 16 vCPUs (AMD EPYC).", "PBEsol+U relaxation (46 atoms, 12 k-points, spin-polarised, 7 steps): 27 s on 16 vCPUs (AMD EPYC).", "PBEsol+U single point with band energies, 4 runs (46 atoms, 48 k-points, spin-polarised): from 36 s (bands at 7 k-points) to 2.1 min (bands at 41 k-points) on 16 vCPUs (AMD EPYC), summing to 5.8 min.", "PBEsol+U DFPT permittivity and Born charges with their ground state (46 atoms, 18 k-points, further k-points of its own for the field's response, spin-polarised): 2.6 min on 16 vCPUs (AMD EPYC).", "phono3py and FourPhonon, phonon Boltzmann transport with three-phonon scattering and randomly sampled four-phonon processes, after a fit of force constants to given forces (23 atoms, 225 three-phonon q-points): 7.4 min on 16 vCPUs (AMD EPYC).", "Together these used 22 vCPU-hours."]}}